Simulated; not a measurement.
{"formula": "RbNaTaBr6", "space_group": "P-31c", "property": "electric field gradients and quadrupole couplings", "method": {"name": "r²SCAN+rVV10", "program": "dft", "known_error": "In our tests on 74 crystals, none a known magnet or with a U, 83 quadrupole couplings lay typically 10% from the measured ones, but small ones can be far off, and in four salts with nearly degenerate d orbitals Fe's Mössbauer splittings were mostly 1.6 to 3 times too large."}, "notes": ["The gradients are for atoms at rest. Vzz is the tensor's principal value of largest size. A coupling is the size of eQVzz/h, for the isotope's tabulated quadrupole moment Q (Stone, IAEA, INDC(NDS)-0833, 2021).", "Spin–orbit coupling is left out, which can move the gradients at and beside Ta. In our tests it moved some heavy elements' by next to nothing, and Bi's in Bi₂Se₃ by over half.", "The remaining notes are on the crystal's structure and ground state.", "Without a U, the gap in r²SCAN+rVV10 of a compound with moments on an open d shell can be several times too narrow.", "The magnetic orders were compared without spin–orbit coupling, which is strong on Ta, and can change which is lowest.", "r²SCAN+rVV10 can choose the wrong magnetic order, or give one to a crystal that really has none."], "caution": "The crystal's structure or ground state is in some doubt; see the notes after the results.", "values": {"sites": {"Rb": {"Vzz_1e21_V_per_m2": -1.31, "asymmetry": 0.52, "isotope": "87Rb", "quadrupole_coupling_size_MHz": 4.24, "highest_NQR_line_MHz": 2.22}, "Na": {"Vzz_1e21_V_per_m2": 0.24, "asymmetry": 0.24, "isotope": "23Na", "quadrupole_coupling_size_MHz": 0.604, "highest_NQR_line_MHz": 0.305}, "Ta": {"Vzz_1e21_V_per_m2": 26.2, "asymmetry": 0.03, "isotope": "181Ta", "quadrupole_coupling_size_MHz": 2012, "highest_NQR_line_MHz": 431}, "Br": {"Vzz_1e21_V_per_m2": 20.9, "asymmetry": 0.35, "Vzz_axis": "towards a neighbouring Ta", "isotope": "79Br", "quadrupole_coupling_size_MHz": 156, "highest_NQR_line_MHz": 79.8}}}, "structure": {"cell": {"a": 7.229, "c": 14.07}, "sites": [["Rb", "2b", 0, 0, 0], ["Na", "2c", "1/3", "2/3", 0.25], ["Ta", "2d", "2/3", "1/3", 0.25], ["Br", "12i", 0.0361, 0.3879, 0.6428]], "relaxed_in": "r²SCAN+rVV10", "starting_structure": "a calculated one from the Alexandria database"}, "ground_state": {"method": "r²SCAN+rVV10", "program": "dft", "energy_above_hull_meV_per_atom": 91, "magnetic_order": "ferromagnetic", "kind_of_order_is_decided_in_this_method": false}, "notes_on_the_results": {"notes": ["By Löwdin's projections, Br's p orbital along the axis of Vzz holds 1.70 electrons, and the two across it 1.89 each on average. These counts move charge from anions to cations, so they compare only between sites with like neighbours, and to about 0.03 electron. In our tests an imbalance of under 0.2 electron followed the gradient poorly.", "The gradients are those of the magnetic state, whose order, uneven filling of the orbitals or slight distortion can give a site a gradient or an asymmetry that the structure's symmetry forbids. Where it makes a site's atoms differ, the largest is given. Vzz runs from +19.5 to +20.9 at Br. An NQR line leaves out the hyperfine field of that order, which would split it.", "The remaining notes are on the crystal's structure and ground state.", "The magnetic order is undecided, since the lowest states are too close to rank with confidence. The spins lie 7.2 Å or more apart and hardly couple, so they would be paramagnetic at all but the lowest temperatures.", "A distortion to a lower symmetry strains the crystal by up to 0.5% and shifts atoms by up to 0.04 Å, which is averaged out in the structure that is given."]}, "run_times": {"this_property": ["r²SCAN+rVV10 single point with electric field gradients (18 atoms, 60 k-points, spin-polarised): 47 s on 16 vCPUs (Intel Xeon).", "r²SCAN+rVV10 single point (18 atoms, 60 k-points, spin-polarised): 70 s on 16 vCPUs (Intel Xeon).", "Together these used 31 vCPU-minutes."]}}